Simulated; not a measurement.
{"formula": "C15H14N2O2S", "space_group": "P-1", "property": "Bader charges", "method": {"name": "r²SCAN+rVV10, with Bader's analysis of the density", "program": "our DFT code", "known_error": "In our tests on over 100 crystals, our DFT code's and VASP's mean charges of an element differed by 0.01 e in the median, and by about 0.3 e at most, in perchlorates, where our DFT code's match a calculation with all the electrons."}, "notes": ["Sites are numbered by element in the order of the structure's list, and are given only where an element's atoms differ by 0.05 e or more.", "A Bader charge is not an oxidation state: in a salt it's usually smaller, and in an alloy it also counts how the atoms share the space.", "Our own script averages the atoms' charges, and gives any maximum of the density on a bond between two like atoms of a non-metal or metalloid to those atoms.", "The remaining notes are on the crystal's structure and ground state.", "In a crystal of molecules, the gap in r²SCAN+rVV10 was typically 35 to 45% narrower than by G₀W₀ in our tests."], "caution": "The crystal's structure or ground state is in some doubt; see the notes after the results.", "structure": {"cell": {"a": 5.325, "b": 9.707, "c": 12.906, "alpha": 88.35, "beta": 90.95, "gamma": 90.16}, "sites": [["C", "2i", 0.0183, 0.243, 0.0979], ["C", "2i", 0.0757, 0.151, 0.7123], ["C", "2i", 0.0494, 0.7759, 0.4929], ["C", "2i", 0.0362, 0.5128, 0.1665], ["C", "2i", 0.146, 0.5772, 0.7965], ["C", "2i", 0.1561, 0.7128, 0.8306], ["C", "2i", 0.1627, 0.2808, 0.5546], ["C", "2i", 0.1413, 0.9023, 0.3338], ["C", "2i", 0.2271, 0.2413, 0.6567], ["C", "2i", 0.2015, 0.3336, 0.0615], ["C", "2i", 0.2333, 0.4281, 0.4087], ["C", "2i", 0.1991, 0.8673, 0.4367], ["C", "2i", 0.2111, 0.4678, 0.096], ["C", "2i", 0.3444, 0.8061, 0.7829], ["C", "2i", 0.3958, 0.9861, 0.1865], ["H", "2i", 0.0166, 0.1376, 0.0722], ["H", "2i", 0.0427, 0.469, 0.4114], ["H", "2i", 0.1238, 0.1237, 0.792], ["H", "2i", 0.0437, 0.618, 0.1922], ["H", "2i", 0.1056, 0.7478, 0.5715], ["H", "2i", 0.2817, 0.5447, 0.7406], ["H", "2i", 0.2412, 0.3476, 0.3516], ["H", "2i", 0.3355, 0.2979, 0.0059], ["H", "2i", 0.364, 0.5105, 0.3891], ["H", "2i", 0.3955, 0.2833, 0.6923], ["H", "2i", 0.385, 0.9138, 0.9187], ["H", "2i", 0.3533, 0.5388, 0.0675], ["H", "2i", 0.3813, 0.0743, 0.3226], ["H", "2i", 0.3674, 0.9085, 0.4729], ["O", "2i", 0.3123, 0.3764, 0.5085], ["O", "2i", 0.4154, 0.7889, 0.6938], ["N", "2i", 0.3033, -0.0046, 0.2814], ["N", "2i", 0.4336, 0.9117, 0.8424], ["S", "2i", 0.3261, 0.8626, 0.1022]], "relaxed_in": "r²SCAN+rVV10", "starting_structure": "a measured one from the Crystallography Open Database"}, "values": {"mean_charges_e": {"C": 0.22, "H": 0.13, "O": -1.19, "N": -1.33, "S": -0.03}, "charges_of_unlike_sites_e": {"C1": -0.05, "C2": -0.02, "C3": -0.02, "C4": -0.02, "C5": -0.03, "C6": -0.04, "C7": 0.53, "C8": 0.36, "C9": -0.02, "C10": -0.03, "C11": 0.45, "C12": -0.01, "C13": -0.03, "C14": 1.46, "C15": 0.74, "H1": 0.07, "H2": 0.03, "H3": 0.08, "H4": 0.08, "H5": 0.1, "H6": 0.08, "H7": 0.05, "H8": 0.07, "H9": 0.07, "H10": 0.06, "H11": 0.48, "H12": 0.05, "H13": 0.51, "H14": 0.05, "O1": -1.16, "O2": -1.21}, "mean_basin_volumes_Å3": {"C": 10.2, "H": 6.1, "O": 15.9, "N": 13.3, "S": 32.1}}, "ground_state": {"method": "r²SCAN+rVV10", "program": "our DFT code", "energy_above_hull_meV_per_atom": 201, "magnetic_order": "none"}, "notes_on_the_results": {"notes": ["The remaining notes are on the crystal's structure and ground state.", "The crystal's relaxation moved far from the starting structure.", "Its volume ends 7% smaller than in the measured structure from which it began. The calculation leaves out thermal and zero-point expansion."]}, "run_times": {"this_property": ["Our DFT code, r²SCAN+rVV10 single point with Bader charges (68 atoms, 60 k-points): 41 s on 16 vCPUs (AMD EPYC)."]}}